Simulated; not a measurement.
{"property": "core-level binding energies and their shifts (XPS)", "surface": "amorphous Al₂O₃ with 7.2 F per nm²", "species": "SiMe3(NMe2) ((dimethylamino)trimethylsilane), adsorbed whole. Its N is bonded to 1 Al of the surface. Within the slab 1 Al–O bond opened.", "structure_from": "r²SCAN+rVV10 in our DFT code relaxed it, after a search with a learned potential. It's the lowest structure found in which the adsorbate stays whole, and its reactions, which may lead lower, weren't searched for. In that functional it lies at -1.91 eV from the clean slab and the free adsorbate.", "series": ["Core levels after adsorption of trimethylsilyl compounds, Me3SiX, on amorphous Al₂O₃ with 7.2 F per nm², changing the group X", "Core levels after adsorption of SiMe3(NMe2) on amorphous Al₂O₃, changing how the surface is ended"], "slab": "The slab was cut from a glass that the learned potential PET-MAD-S 1.6 quenched from the melt, and that r²SCAN+rVV10 relaxed to zero stress. Its lower part is held, and carries three split water molecules. That potential placed the water, and annealed the slab, and r²SCAN+rVV10 then chose among several forms. The top's F atoms took the places of the hydroxyls from four split water molecules. Here its cell has 36 Al, 53 O, 8 F, 21 H, Si, 5 C and N in all, on 1.11 nm², which makes 0.90 of the added species per nm². This is one patch of 1.1 nm² of one glass, whose sites differ from each other and from other patches'. The clean face is metastable, as a rearranged form of a slab of 103 atoms lies about 1.2 eV lower in r²SCAN+rVV10.", "definition": "A binding energy is the energy that takes one electron out of that atom's core shell, with the other electrons relaxed and the nuclei held, as in the main line of an X-ray photoelectron spectrum (XPS). It counts from the clean face's vacuum level, with the substrate's own lines held where they are on the clean face, as spectra are aligned in practice. A measured spectrum counts from the sample's Fermi level, and so lies several eV lower, so it's the distances between the lines here, the substrate's included, that compare with one. A shift is this line less the other, so that a positive one is a higher binding energy. Its initial-state part is the change in the depth of the shell's Kohn–Sham level without a hole, and its final-state part is the rest, which is negative where the hole is better screened. Satellites, multiplets and vibrations are left out.", "method": "Plane-wave PAW DFT in VASP 6.6.1, in r²SCAN, HSE06 and PBEsol, all on that one structure, with a cutoff of 450 eV, real-space projectors, Gaussian smearing of 0.05 eV, the Γ point, and the Coulomb kernel cut off across the vacuum. The PAW files are Al_GW, O, F, H, Si_GW, C and N_GW. Each energy is the difference of two self-consistent total energies, with and without the hole (ΔSCF). The hole is spherical and has no spin, and the rest of the core is frozen. The runs have no spin. The electron leaves the slab. Our own classical correction turns the thin slab, with a hole in every cell, into a thick solid with one hole. It treats the hole as a charge in a layered dielectric (after Komsa and Pasquarello, Phys. Rev. Lett. 110, 095505, 2013), whose permittivity is the slab's own answer to a field in r²SCAN. With a hole the bands' fillings are held, with few or no empty bands, so VASP's warnings of too few bands and of their order are expected. The energy is minimised until a step gains under 3 meV, or for at most 16 steps (twice, if those still gain over 30), in PBEsol from the ground state's orbitals, and then in each other functional from the last one's. That aims at the state which grows out of the ground state, though where the hole pulls an empty level down, electrons can drift into it. Charges are Bader's, from critic2, and count the hole's own. They're only a rough guide to a shift, since a hole makes its atom's basin swell, and the border between two atoms of one element moves easily. So a species' gain of Bader electrons overstates what the hole draws from the slab, most of all where its atom is bonded to the surface. A bond here is a distance within about 0.4 Å of the sum of two covalent radii.", "scale": "The calculation gives only differences, so each functional is made to match one measured line of each element, which no shift depends on: Si 2p3/2 at 107.1 eV in SiH4 gas (our estimate from the 107.3 eV that Ozaki et al., 2016 give for Si 2p, which we take for the doublet's centre); N 1s at 405.52 eV in NH3 gas (as given by Jana and Herbert, 2023); C 1s at 290.84 eV in CH4 gas (as given by Wang and Chong, 2025); Al 2p3/2 at 72.7 eV from the Fermi level in aluminium (as given by Preobrajenski et al., 2021), with HSE06 made to match r²SCAN on AlCl3 gas instead; O 1s at 539.9 eV in H2O gas (as given by Ozaki et al., 2016). ", "known_errors": "Our lab check was on OH, water and small molecules on oxides, half of them on TiO₂. r²SCAN missed 14 measured shifts between two lines of one element in one sample by 0.30 eV on average, or 11% of their mean size (HSE06 by 0.31 eV and PBEsol by 0.29 eV), and by 1.1 at most, and had the right sign in 14 of the 14 of 0.2 eV or more. It missed 4 distances between lines of unlike elements by 0.34 eV on average, or 0.16% (HSE06 by 0.26 eV and PBEsol by 0.53 eV), and by 0.5 at most. That met our own marks. It had no case like this one, with such a species on this sort of substrate, so these values' errors may be larger. The scale of Al is set in a metallic crystal, and carries over to other materials less well. On such scales r²SCAN's binding energies of gases were off from measurements by -0.1 to +0.1 eV for Sn, -1.2 to -0.3 eV for Ti, -1.1 to -0.3 eV for Cr, +0.3 to +0.4 eV for Fe and +0.2 to +0.9 eV for Co (at most 0.3%), and no other element was tested. A distance between such a line and another element's has that error too, and shifts between like compounds should be surer. On the molecules by which we chose the PAW files, r²SCAN's shifts differed on average from those of all-electron PySCF, whose whole core relaxes, by 0.18 eV for Si (7%; 6 molecules; 0.11 eV in the final-state part alone), 0.04 eV for N (1%; 8 molecules; 0.02 eV in the final-state part alone), 0.05 eV for C (1%; 10 molecules; 0.03 eV in the final-state part alone), 0.15 eV for Al (6%; 6 molecules; 0.09 eV in the final-state part alone) and 0.03 eV for O (2%; 8 molecules; 0.05 eV in the final-state part alone). In tests on a few insulators and semiconductors, a line moved by 0.03 eV on average and 0.16 at most with the holes twice as far apart, at the same coverage (21 holes, in PBEsol); by 0.03 eV on average and 0.10 at most with a thicker slab (9 holes, in PBEsol); by 0.01 eV on average and 0.08 at most with a finer k-mesh (15 holes, in PBEsol); by 0.03 eV on average and 0.13 at most with a cutoff of 600 eV and exact projectors (9 holes, in r²SCAN). Between our thin slabs of one compound, the distance of the substrate's own lines from each other varies by up to about 0.4 eV (0.7 in SrTiO₃). No shift of a surface species from a free molecule was checked against measurements, and such a one also has the error of the face's vacuum level. The lines are for this coverage, and include the field of the species in the other cells. In three PBEsol tests outside metals, a quarter of the coverage moved a line by 0.14 to 0.37 eV, or 14 to 27% of the species' change to the vacuum level. A line also depends on its structure: bonds 0.02 Å shorter moved one molecule's Hf 4f by 0.22 eV.", "substrate": {"about": "Its own lines are of a hole on one atom near the clean slab's middle, which is only 5 Å under its outermost atoms, moved by their initial-state shifts to the mean of that element's atoms there.", "binding_energy_eV": {"Al 2p3/2": {"r²SCAN": 81.18, "HSE06": 81.2, "PBEsol": 80.92}, "O 1s": {"r²SCAN": 537.72, "HSE06": 537.72, "PBEsol": 537.74}}, "standard_deviation_of_those_atoms'_levels_in_r²SCAN_eV": {"Al": 0.41, "O": 0.36}, "electronic_permittivity_in_the_slab's_middle_in_r²SCAN": 2.7, "change_of_the_vacuum_level_from_the_clean_face's_in_r²SCAN_eV": -1.43}, "lines": [{"line": "Si 2p3/2", "atom": "Si1", "which_is": "Si in SiMe3(NMe2), bonded to N and 3 C", "atoms_like_it_with_itself": 1, "bond_lengths_ang": {"N": [1.85], "C": [1.85, 1.86, 1.87]}, "height_over_the_clean_face's_outermost_heavy_atom_ang": 1.2, "binding_energy_eV": {"r²SCAN": 107.34, "HSE06": 107.4, "PBEsol": 107.27}, "shifts": [{"from": "free SiMe3(NMe2)'s Si bonded to N and 3 C", "eV": {"r²SCAN": 1.49, "HSE06": 1.52, "PBEsol": 1.41}, "initial-state_part_in_r²SCAN_eV": 2.24, "final-state_part_in_r²SCAN_eV": -0.75}], "in_r²SCAN": {"bader_charge_without_and_with_the_hole_e": [2.83, 1.97], "species'_gain_of_bader_electrons_with_the_hole": 0.08, "correction_for_the_hole's_images_already_included_eV": 3.18}}, {"line": "N 1s", "atom": "N2", "which_is": "N in SiMe3(NMe2), bonded to 2 C and Si, and to Al of the surface", "atoms_like_it_with_itself": 1, "bond_lengths_ang": {"C": [1.5, 1.51], "Si": [1.85], "surface Al": [2.02]}, "height_over_the_clean_face's_outermost_heavy_atom_ang": 0.5, "binding_energy_eV": {"r²SCAN": 406.12, "HSE06": 406.25, "PBEsol": 406.2}, "shifts": [{"from": "free SiMe3(NMe2)'s N bonded to 2 C and Si", "eV": {"r²SCAN": 2.39, "HSE06": 2.48, "PBEsol": 2.32}, "initial-state_part_in_r²SCAN_eV": 3.4, "final-state_part_in_r²SCAN_eV": -1.01}], "in_r²SCAN": {"bader_charge_without_and_with_the_hole_e": [-1.55, -1.35], "species'_gain_of_bader_electrons_with_the_hole": 0.11, "correction_for_the_hole's_images_already_included_eV": 3.1}}, {"line": "C 1s", "atom": "C3", "which_is": "C in SiMe3(NMe2), bonded to 3 H and Si", "atoms_like_it_with_itself": 3, "bond_lengths_ang": {"H": [1.09, 1.09, 1.09], "Si": [1.86]}, "height_over_the_clean_face's_outermost_heavy_atom_ang": 0.9, "binding_energy_eV": {"r²SCAN": 290.67, "HSE06": 290.72, "PBEsol": 290.65}, "shifts": [{"from": "free SiMe3(NMe2)'s C bonded to 3 H and Si", "eV": {"r²SCAN": 0.99, "HSE06": 1.02, "PBEsol": 0.91}, "initial-state_part_in_r²SCAN_eV": 1.79, "final-state_part_in_r²SCAN_eV": -0.8}], "in_r²SCAN": {"bader_charge_without_and_with_the_hole_e": [-0.71, -1.4], "species'_gain_of_bader_electrons_with_the_hole": 0.06, "range_of_the_like_atoms'_initial-state_shifts_from_this_one_eV": [-0.33, 0.09], "correction_for_the_hole's_images_already_included_eV": 3.13}}, {"line": "C 1s", "atom": "C4", "which_is": "C in SiMe3(NMe2), bonded to 3 H and N", "atoms_like_it_with_itself": 2, "bond_lengths_ang": {"H": [1.09, 1.09, 1.09], "N": [1.51]}, "height_over_the_clean_face's_outermost_heavy_atom_ang": 0.8, "binding_energy_eV": {"r²SCAN": 292.08, "HSE06": 292.13, "PBEsol": 292.0}, "shifts": [{"from": "free SiMe3(NMe2)'s C bonded to 3 H and N", "eV": {"r²SCAN": 0.92, "HSE06": 0.96, "PBEsol": 0.86}, "initial-state_part_in_r²SCAN_eV": 1.79, "final-state_part_in_r²SCAN_eV": -0.87}], "in_r²SCAN": {"bader_charge_without_and_with_the_hole_e": [0.21, -0.81], "species'_gain_of_bader_electrons_with_the_hole": 0.08, "range_of_the_like_atoms'_initial-state_shifts_from_this_one_eV": [0.0, 0.33], "correction_for_the_hole's_images_already_included_eV": 3.12}}, {"line": "Al 2p3/2", "atom": "Al5", "which_is": "surface Al bonded to F and 3 O, and to N of the species", "atoms_like_it_with_itself": 1, "bond_lengths_ang": {"F": [1.82], "O": [1.83, 1.89, 1.95], "species N": [2.02]}, "height_over_the_clean_face's_outermost_heavy_atom_ang": -1.5, "binding_energy_eV": {"r²SCAN": 81.72, "HSE06": 81.73, "PBEsol": 81.39}, "shifts": [{"from": "the substrate's own line", "eV": {"r²SCAN": 0.54, "HSE06": 0.53, "PBEsol": 0.47}, "initial-state_part_in_r²SCAN_eV": 0.57, "final-state_part_in_r²SCAN_eV": -0.03}], "in_r²SCAN": {"bader_charge_without_and_with_the_hole_e": [2.51, 2.9], "correction_for_the_hole's_images_already_included_eV": 2.88}}], "agreement_of_the_functionals": {"shifts_whose_sign_they_agree_on": 5, "shifts_whose_sign_they_disagree_on": 0, "their_mean_span": "0.11 eV, or 9% of the shifts' mean size"}, "clean_face's_top_atoms'_binding_energies_in_r²SCAN_eV": ["Al bonded to 2 F and 2 O, 1.0 Å deep: 81.18", "Al bonded to 2 F and 2 O, 2.4 Å deep: 81.94", "Al bonded to 2 F and 3 O, 1.5 Å deep: 81.08", "Al bonded to F and 4 O, 2.0 Å deep: 82.10", "Al bonded to 4 O and 2 F, 2.7 Å deep: 81.97", "Al bonded to 4 O, 2.9 Å deep: 80.53", "Al bonded to 4 O, 2.7 Å deep: 81.53"], "structure": {"about": "In Å, with z along the outward normal. The atoms with lines are numbered, and the rest of the species and the slab's nearest atoms follow.", "cell_ang": [[10.363, 0.0, 0.0], [-0.074, 10.699, 0.0], [0.0, 0.0, 25.0]], "atoms": ["Si1 0.00 0.00 0.00", "N2 1.56 0.68 -0.74", "C3 -1.34 1.25 -0.32", "C4 1.62 2.14 -0.37", "Al5 1.88 0.53 -2.73", "C 0.28 -0.12 1.84", "H 0.66 0.79 2.31", "H -0.69 -0.34 2.30", "H 0.94 -0.95 2.11", "H -2.31 0.75 -0.25", "H -1.30 1.71 -1.30", "H -1.32 2.05 0.41", "C -0.41 -1.69 -0.65", "H -1.04 -1.63 -1.54", "H -0.97 -2.22 0.12", "H 0.47 -2.29 -0.89", "C 2.71 0.00 -0.06", "H 0.91 2.71 -0.97", "H 2.61 2.53 -0.56", "H 1.38 2.27 0.69", "H 2.58 -1.08 -0.08", "H 2.77 0.32 0.98", "H 3.65 0.25 -0.56", "F 3.32 1.63 -2.51", "O 0.43 -0.44 -3.29", "O 2.97 -1.00 -2.93", "O 0.79 1.96 -3.47", "F 2.62 -3.24 -1.17", "O 2.93 0.84 -4.88", "O -2.22 1.42 -3.52", "F 2.58 -5.85 -1.55", "O -2.53 -1.24 -3.70", "O 1.13 -3.41 -3.26", "Al -0.54 0.87 -3.98", "Al 3.72 -2.46 -2.23", "Al 0.94 -1.90 -4.12", "F 5.17 -2.10 -1.50", "F -2.26 4.16 -2.66", "Al 4.24 1.85 -4.03", "Al 3.81 -0.78 -4.63", "F -1.44 -4.08 -3.29", "Al -2.09 -2.76 -4.28", "Al -2.94 3.04 -3.64", "Al 1.37 3.37 -4.38", "O 2.34 -1.85 -5.23", "O 0.91 4.90 -3.68", "Al 2.22 -4.72 -2.72"]}, "run_times": ["the ground state of a slab in VASP, in PBEsol and then r²SCAN and then HSE06, with its answer to a field (125 atoms): 843 s on 16 vCPUs (AMD EPYC).", "a core hole of a slab in VASP, in PBEsol and then r²SCAN and then HSE06, 5 runs (125 atoms): 355 to 662 s each on 16 vCPUs (AMD EPYC, Intel Xeon)."]}